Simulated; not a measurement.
{"material": "V₂B₃ on N-terminated diamond(110)", "family": "contacts to diamond", "design": {"semiconductor": "diamond", "face": "(110)", "contact": "V2B3", "termination": "N"}, "name": "V₂B₃ on N-terminated diamond(110)", "semiconductor": "diamond", "semiconductor_face": "(110)", "contact": "V2B3", "contact_structure": "relaxed from COD 1510956", "contact_space_group": "Cmcm", "spin": "none, so any magnetic order is left out", "terminating_element": "N", "segregated_element": null, "method": "Periodic cells of alternating semiconductor and contact, each with two interfaces and its own orientation of the contact, which takes the strain. The learned potential PET-MAD chose each cell's endings and arrangement. Our DFT code then relaxed all but the semiconductor's middle in r²SCAN (PAW, 480 eV). A barrier joins r²SCAN's Fermi level to the bulk's HSE06 band edges through the electrostatic potential in that middle, with spin–orbit coupling in the valence edge. It and the interface energy are means of the cell's two interfaces. The interface energy is against the bulk semiconductor and the strained contact, whose strain energy is the learned potential's, at the chemical potentials given, which are in the middle of any range that is left free, and against the pure element for any added atoms. That with no reservoir has each cell at the potentials that favour it least, of those that the two crystals allow. A relaxation has settled once its forces are under 0.12 eV/Å and the next step promises under 0.03 eV, or once they are under 0.35 eV/Å and two steps have gained under 0.03 eV.", "check_against_measurements": {"summary": "This method failed its comparison with measurements on such contacts. Against published hole barriers of 38 contacts on bare or terminated diamond, it was 0.62 eV off (root mean square), and 0.31 eV too high on average. The difference between two contacts or terminations was 0.66 eV off, which ties with the 0.67 eV of predicting none. Compounds and interface energies are unchecked. That comparison came before terminated faces were made to keep their order, and a rerun of most of those cases was no better. The calculated gap is 5.30 eV, against a measured 5.47 (as quoted by Baumann and Nemanich, Journal of Applied Physics 83, 2072, 1998). So these values are this method's, and aren't known to be a real contact's.", "properties": {}}, "notes": ["with one cell, the barrier is that of the arrangement found, and another search could give a different one", "every interface is clean and at 0 K; the search lets the outer 3 to 4 Å of each crystal mix, which for a reactive metal can take up most or all of the contact, as that may be only 11 Å thick", "the search is short and can miss the lowest arrangement, and the barriers have no image lowering or band bending", "the k-mesh is shifted to leave out the zone's centre, so states at a band's very edge aren't sampled; a negative barrier means that the Fermi level lies in the band, and its size is rough", "VASP supplied the band edges' small steps from the k-mesh to the true extrema, and the spin–orbit shift", "each face has one terminating atom for each of its outer atoms, and the search favoured arrangements that keep that layer on it under the contact"], "electron_barrier_eV": 2.94, "hole_barrier_eV": 2.36, "hse06_band_gap_eV": 5.3, "interface_energy_J_per_m2": 6.13, "interface_energy_with_no_reservoir_J_per_m2": 7.39, "values_are": "means over the cells", "cells_without_a_result": 0, "barrier_standard_error_eV": 0.17, "barrier_standard_error_is": "from the 0.17 eV by which such a contact's cells usually scatter", "chemical_potentials_against_the_elements_eV": {"C": 0.0, "V": -1.06, "B": -0.71}, "cells": [{"contact_face": "(010)", "contact_strains_percent": [2.0, -2.1], "area_angstrom2": 53.8, "formula": "C156B60N24V48", "electron_barrier_eV": 2.94, "hole_barrier_eV": 2.36, "interface_energy_J_per_m2": 6.13, "k_mesh": [4, 4, 1], "largest_force_eV_per_angstrom": 0.292, "relaxation_settled": true, "thickest_mixed_layer_angstrom": 0.0, "contact_atoms": 108, "contact_atoms_over_3.6_angstrom_from_the_semiconductors": 96, "structure_from_the_learned_potential": {"lattice_angstrom": [[5.035, 3.561, 0.0], [-5.035, 7.121, 0.0], [-0.618, -3.948, 36.57]], "species": ["V", "V", "V", "V", "V", "V", "B", "B", "B", "B", "B", "B", "B", "B", "B", "B", "B", "B", "V", "V", "V", "V", "V", "V", "N", "N", "N", "N", "N", "N", "N", "N", "N", "N", "N", "N", "C", "C", "C", "C", "C", "C", "C", "C", "C", "C", "C", "C", "C", "C", "C", "C", "C", "C", "C", "C", "C", "C", "C", "C", "C", "C", "C", "C", "C", "C", "C", "C", "C", "C", "C", "C", "C", "C", "C", "C", "C", "C", "C", "C", "C", "C", "C", "C", "C", "C", "C", "C", "C", "C", "C", "C", "C", "C", "C", "C", "C", "C", "C", "C", "C", "C", "C", "C", "C", "C", "C", "C", "C", "C", "C", "C", "C", "C", "C", "C", "C", "C", "C", "C", "C", "C", "C", "C", "C", "C", "C", "C", "C", "C", "C", "C", "C", "C", "C", "C", "C", "C", "C", "C", "C", "C", "C", "C", "C", "C", "C", "C", "C", "C", "C", "C", "C", "C", "C", "C", "C", "C", "C", "C", "C", "C", "C", "C", "C", "C", "C", "C", "C", "C", "C", "C", "C", "C", "C", "C", "C", "C", "C", "C", "C", "C", "C", "C", "C", "C", "C", "C", "C", "C", "C", "C", "N", "N", "N", "N", "N", "N", "N", "N", "N", "N", "N", "N", "V", "V", "V", "V", "V", "V", "B", "B", "B", "B", "B", "B", "B", "B", "B", "B", "B", "B", "V", "V", "V", "V", "V", "V", "V", "V", "V", "V", "V", "V", "B", "B", "B", "B", "B", "B", "B", "B", "B", "B", "B", "B", "V", "V", "V", "V", "V", "V", "B", "B", "B", "B", "B", "B", "B", "B", "B", "B", "B", "B", "V", "V", "V", "V", "V", "V", "B", "B", "B", "B", "B", "B", "B", "B", "B", "B", "B", "B", "V", "V", "V", "V", "V", "V"], "cartesian_positions_angstrom": [[1.949, 6.583, -13.514], [-2.265, 7.184, -13.508], [-0.596, 4.812, -13.51], [0.257, 8.96, -13.502], [1.118, 2.447, -13.492], [3.64, 4.225, -13.477], [-0.168, 6.879, -12.839], [-2.699, 5.083, -12.828], [1.524, 4.509, -12.818], [-4.346, 7.493, -12.806], [-0.977, 2.752, -12.792], [-1.822, 9.265, -12.779], [0.669, 5.696, -11.961], [-3.547, 6.268, -11.93], [-0.076, 1.605, -11.906], [-0.977, 8.055, -11.905], [2.346, 3.327, -11.892], [-1.846, 3.922, -11.872], [-1.526, 6.053, -11.038], [1.095, 7.632, -11.031], [2.833, 5.335, -11.02], [-2.989, 8.324, -11.012], [0.223, 3.787, -11.01], [-0.561, 10.223, -10.982], [3.874, 4.468, -9.751], [-2.886, 6.85, -9.565], [2.132, 6.363, -9.502], [-0.867, 5.117, -9.493], [-0.365, 6.394, -9.436], [-1.536, 8.95, -9.42], [-4.267, 6.381, -9.416], [0.968, 8.595, -9.418], [1.545, 5.136, -9.404], [0.17, 2.802, -9.328], [1.192, 1.884, -9.205], [2.411, 2.615, -9.17], [3.854, 4.258, -8.338], [2.466, 7.1, -8.271], [-1.213, 4.416, -8.263], [-0.131, 7.108, -8.178], [-2.571, 7.254, -8.187], [-1.321, 8.078, -8.175], [1.179, 7.963, -8.174], [0.065, 3.558, -8.136], [1.36, 4.45, -8.137], [-4.9, 7.084, -8.115], [2.544, 3.498, -8.064], [1.229, 0.98, -8.017], [-1.238, 1.778, -7.01], [-2.535, 6.219, -6.981], [2.53, 6.22, -6.981], [-1.274, 5.322, -6.978], [-0.039, 6.211, -6.948], [1.248, 8.872, -6.933], [1.273, 5.354, -6.938], [0.029, 9.765, -6.896], [-1.263, 8.919, -6.902], [0.004, 2.685, -6.892], [2.526, 2.676, -6.824], [1.251, 1.815, -6.815], [-2.507, 3.55, -5.687], [3.784, 4.461, -5.692], [-1.269, 4.451, -5.681], [-0.012, 7.109, -5.674], [1.261, 7.988, -5.679], [-2.525, 7.113, -5.676], [-1.261, 8.004, -5.665], [1.256, 4.463, -5.658], [-5.035, 7.118, -5.648], [-0.009, 3.57, -5.652], [2.524, 3.582, -5.632], [1.253, 0.89, -5.622], [2.521, 6.227, -4.415], [-1.254, 1.787, -4.416], [-2.526, 6.226, -4.414], [-1.27, 5.346, -4.411], [-0.004, 6.228, -4.411], [1.255, 8.891, -4.415], [-0.007, 9.782, -4.401], [1.257, 5.347, -4.411], [-1.268, 8.899, -4.4], [-0.001, 2.674, -4.397], [2.515, 2.681, -4.391], [1.261, 1.781, -4.385], [-2.518, 7.121, -3.147], [1.259, 8.011, -3.147], [2.518, 3.561, -3.147], [-3.777, 8.011, -3.147], [0.0, 3.561, -3.147], [3.777, 4.451, -3.147], [0.0, 7.121, -3.147], [-1.259, 4.451, -3.147], [0.0, 0.0, -3.147], [-1.259, 8.011, -3.147], [-2.518, 3.561, -3.147], [1.259, 4.451, -3.147], [-1.259, 8.902, -1.888], [-2.518, 6.231, -1.888], [3.777, 5.341, -1.888], [2.518, 2.67, -1.888], [1.259, 5.341, -1.888], [0.0, 2.67, -1.888], [-3.777, 5.341, -1.888], [0.0, 6.231, -1.888], [1.259, 1.78, -1.888], [0.0, 9.792, -1.888], [-1.259, 5.341, -1.888], [2.518, 6.231, -1.888], [0.0, 0.0, -0.629], [-1.259, 8.011, -0.629], [0.0, 3.561, -0.629], [3.777, 4.451, -0.629], [-2.518, 3.561, -0.629], [1.259, 4.451, -0.629], [-2.518, 7.121, -0.629], [1.259, 8.011, -0.629], [2.518, 3.561, -0.629], [1.259, 0.89, -0.629], [0.0, 7.121, -0.629], [-1.259, 4.451, -0.629], [1.259, 1.78, 0.629], [0.0, 9.792, 0.629], [1.259, 5.341, 0.629], [0.0, 2.67, 0.629], [-1.259, 5.341, 0.629], [2.518, 6.231, 0.629], [-1.259, 8.902, 0.629], [-2.518, 6.231, 0.629], [-1.259, 1.78, 0.629], [2.518, 2.67, 0.629], [-3.777, 5.341, 0.629], [0.0, 6.231, 0.629], [2.518, 3.561, 1.888], [1.259, 0.89, 1.888], [-2.518, 3.561, 1.888], [1.259, 4.451, 1.888], [0.0, 7.121, 1.888], [-1.259, 4.451, 1.888], [0.0, 0.0, 1.888], [-1.259, 8.011, 1.888], [0.0, 3.561, 1.888], [3.777, 4.451, 1.888], [-2.518, 7.121, 1.888], [1.259, 8.011, 1.888], [-1.259, 1.78, 3.147], [2.518, 2.67, 3.147], [-1.259, 5.341, 3.147], [2.518, 6.231, 3.147], [-3.777, 5.341, 3.147], [0.0, 6.231, 3.147], [1.259, 1.78, 3.147], [0.0, 9.792, 3.147], [1.259, 5.341, 3.147], [0.0, 2.67, 3.147], [-1.259, 8.902, 3.147], [-2.518, 6.231, 3.147], [-1.266, 4.451, 4.383], [0.005, 3.567, 4.379], [-2.523, 3.565, 4.394], [-0.002, 7.138, 4.392], [3.776, 4.436, 4.392], [1.259, 4.452, 4.407], [-2.531, 7.121, 4.412], [-1.271, 8.013, 4.41], [-3.782, 8.005, 4.406], [-5.037, 7.111, 4.42], [1.26, 8.017, 4.437], [2.511, 3.559, 4.441], [-1.243, 1.786, 5.605], [-1.259, 5.347, 5.614], [-0.003, 6.23, 5.606], [0.009, 2.682, 5.617], [2.539, 6.217, 5.627], [1.253, 5.363, 5.649], [-2.524, 6.228, 5.684], [1.253, 1.763, 5.676], [-1.269, 8.912, 5.691], [-0.02, 9.772, 5.707], [1.255, 8.898, 5.759], [2.501, 2.671, 5.755], [-1.292, 4.458, 6.832], [0.024, 3.575, 6.846], [3.79, 4.533, 6.857], [-0.017, 7.06, 6.864], [-2.443, 3.495, 6.882], [-1.201, 8.02, 6.914], [1.19, 4.517, 6.919], [-2.49, 7.15, 6.933], [4.966, 3.54, 6.95], [-3.798, 7.976, 6.956], [1.292, 7.828, 7.073], [2.494, 3.758, 7.1], [-0.154, 6.128, 7.97], [0.145, 2.616, 7.995], [-1.372, 5.402, 8.006], [-1.129, 1.877, 8.038], [1.154, 1.708, 8.054], [2.915, 6.343, 8.105], [-2.387, 6.396, 8.143], [0.86, 5.276, 8.156], [-1.091, 8.732, 8.185], [-0.364, 9.936, 8.224], [1.327, 8.039, 8.481], [2.475, 3.564, 8.522], [1.395, 2.669, 9.738], [0.499, 9.078, 9.741], [3.702, 4.238, 9.751], [2.095, 6.818, 9.759], [-1.974, 7.469, 9.826], [-0.312, 5.098, 9.848], [-4.111, 7.668, 10.616], [-0.788, 2.935, 10.62], [-2.407, 5.339, 10.678], [0.038, 7.081, 10.704], [1.733, 4.738, 10.713], [-1.613, 9.436, 10.727], [0.056, 1.737, 11.514], [-1.608, 4.127, 11.548], [-3.286, 6.5, 11.55], [2.57, 3.524, 11.595], [-0.761, 8.281, 11.619], [0.915, 5.924, 11.618], [0.474, 3.821, 12.248], [3.016, 5.606, 12.249], [-2.891, 8.571, 12.253], [-0.35, 10.366, 12.256], [1.34, 7.993, 12.272], [-1.198, 6.209, 12.279], [-3.294, 6.503, 13.924], [-0.774, 8.283, 13.936], [0.063, 1.752, 13.912], [2.583, 3.534, 13.926], [-1.612, 4.126, 13.921], [0.906, 5.908, 13.933], [1.326, 7.986, 14.57], [-1.194, 6.203, 14.576], [-0.354, 10.359, 14.566], [-2.874, 8.577, 14.568], [3.004, 5.61, 14.566], [0.484, 3.828, 14.565], [0.486, 9.173, 15.511], [-2.036, 7.391, 15.512], [3.843, 4.425, 15.508], [1.321, 2.642, 15.507], [2.166, 6.798, 15.51], [-0.355, 5.014, 15.511], [-2.452, 5.314, 16.381], [0.066, 7.094, 16.381], [-4.132, 7.688, 16.38], [-1.614, 9.468, 16.381], [-0.774, 2.939, 16.38], [1.744, 4.719, 16.38], [0.485, 9.171, 17.23], [-2.033, 7.391, 17.231], [3.842, 4.423, 17.229], [1.324, 2.643, 17.228], [2.163, 6.797, 17.23], [-0.355, 5.017, 17.23], [1.324, 7.984, 18.101], [-1.194, 6.204, 18.102], [-0.355, 10.358, 18.1], [-2.872, 8.578, 18.101], [3.002, 5.61, 18.099], [0.485, 3.83, 18.099], [-0.773, 8.281, 18.95], [-3.291, 6.501, 18.95], [2.583, 3.532, 18.95], [0.066, 1.752, 18.949], [0.904, 5.908, 18.949], [-1.614, 4.128, 18.95], [1.325, 7.985, 19.822], [-1.195, 6.205, 19.823], [-0.354, 10.357, 19.821], [-2.87, 8.576, 19.823], [3.001, 5.61, 19.819], [0.484, 3.829, 19.818], [0.486, 9.171, 20.762], [-2.032, 7.391, 20.768], [3.841, 4.423, 20.758], [1.323, 2.642, 20.76], [2.162, 6.797, 20.759], [-0.356, 5.017, 20.76], [0.065, 7.095, 21.407], [-2.452, 5.315, 21.413], [-1.61, 9.469, 21.408], [-4.131, 7.686, 21.405], [1.739, 4.718, 21.4], [-0.775, 2.94, 21.398]]}, "structure_relaxed_in_r2scan": {"lattice_angstrom": [[5.035, 3.561, 0.0], [-5.035, 7.121, 0.0], [-0.548, -3.891, 36.584]], "species": ["V", "V", "V", "V", "V", "V", "B", "B", "B", "B", "B", "B", "B", "B", "B", "B", "B", "B", "V", "V", "V", "V", "V", "V", "N", "N", "N", "N", "N", "N", "N", "N", "N", "N", "N", "N", "C", "C", "C", "C", "C", "C", "C", "C", "C", "C", "C", "C", "C", "C", "C", "C", "C", "C", "C", "C", "C", "C", "C", "C", "C", "C", "C", "C", "C", "C", "C", "C", "C", "C", "C", "C", "C", "C", "C", "C", "C", "C", "C", "C", "C", "C", "C", "C", "C", "C", "C", "C", "C", "C", "C", "C", "C", "C", "C", "C", "C", "C", "C", "C", "C", "C", "C", "C", "C", "C", "C", "C", "C", "C", "C", "C", "C", "C", "C", "C", "C", "C", "C", "C", "C", "C", "C", "C", "C", "C", "C", "C", "C", "C", "C", "C", "C", "C", "C", "C", "C", "C", "C", "C", "C", "C", "C", "C", "C", "C", "C", "C", "C", "C", "C", "C", "C", "C", "C", "C", "C", "C", "C", "C", "C", "C", "C", "C", "C", "C", "C", "C", "C", "C", "C", "C", "C", "C", "C", "C", "C", "C", "C", "C", "C", "C", "C", "C", "C", "C", "C", "C", "C", "C", "C", "C", "N", "N", "N", "N", "N", "N", "N", "N", "N", "N", "N", "N", "V", "V", "V", "V", "V", "V", "B", "B", "B", "B", "B", "B", "B", "B", "B", "B", "B", "B", "V", "V", "V", "V", "V", "V", "V", "V", "V", "V", "V", "V", "B", "B", "B", "B", "B", "B", "B", "B", "B", "B", "B", "B", "V", "V", "V", "V", "V", "V", "B", "B", "B", "B", "B", "B", "B", "B", "B", "B", "B", "B", "V", "V", "V", "V", "V", "V", "B", "B", "B", "B", "B", "B", "B", "B", "B", "B", "B", "B", "V", "V", "V", "V", "V", "V"], "cartesian_positions_angstrom": [[1.938, 6.582, -13.495], [-2.295, 7.171, -13.501], [-0.628, 4.796, -13.49], [0.236, 8.949, -13.493], [1.094, 2.442, -13.47], [3.621, 4.211, -13.462], [-0.191, 6.869, -12.848], [-2.722, 5.078, -12.825], [1.499, 4.51, -12.817], [-4.369, 7.485, -12.806], [-0.996, 2.741, -12.779], [-1.848, 9.253, -12.774], [0.645, 5.698, -11.957], [-3.567, 6.26, -11.926], [-0.122, 1.577, -11.879], [-0.994, 8.043, -11.906], [2.319, 3.319, -11.896], [-1.876, 3.913, -11.871], [-1.57, 6.058, -11.017], [1.057, 7.624, -11.039], [2.804, 5.326, -11.019], [-2.99, 8.296, -11.007], [0.214, 3.818, -11.005], [-0.567, 10.191, -10.993], [3.863, 4.492, -9.742], [-2.864, 6.844, -9.559], [2.122, 6.367, -9.51], [-0.891, 5.111, -9.497], [-0.362, 6.402, -9.442], [-1.547, 8.955, -9.442], [-4.276, 6.381, -9.405], [0.946, 8.598, -9.414], [1.526, 5.117, -9.414], [0.163, 2.795, -9.316], [1.204, 1.891, -9.209], [2.408, 2.64, -9.174], [3.845, 4.262, -8.328], [2.462, 7.103, -8.274], [-1.221, 4.417, -8.259], [-0.145, 7.106, -8.191], [-2.573, 7.256, -8.187], [-1.327, 8.088, -8.176], [1.173, 7.967, -8.179], [0.061, 3.564, -8.138], [1.361, 4.462, -8.141], [-4.9, 7.091, -8.128], [2.541, 3.494, -8.055], [1.23, 0.987, -8.019], [-1.239, 1.78, -7.005], [-2.539, 6.222, -6.979], [2.529, 6.23, -6.982], [-1.28, 5.325, -6.973], [-0.046, 6.216, -6.953], [1.24, 8.879, -6.936], [1.273, 5.366, -6.94], [0.023, 9.776, -6.901], [-1.263, 8.923, -6.896], [0.008, 2.687, -6.894], [2.528, 2.676, -6.816], [1.252, 1.816, -6.814], [-2.515, 3.552, -5.686], [3.788, 4.458, -5.69], [-1.275, 4.448, -5.684], [-0.01, 7.104, -5.675], [1.258, 7.992, -5.682], [-2.52, 7.113, -5.675], [-1.255, 8.001, -5.666], [1.261, 4.466, -5.666], [-5.027, 7.122, -5.65], [-0.009, 3.579, -5.657], [2.527, 3.58, -5.624], [1.261, 0.891, -5.622], [2.518, 6.226, -4.415], [-1.252, 1.788, -4.417], [-2.52, 6.226, -4.413], [-1.267, 5.339, -4.415], [-0.005, 6.226, -4.41], [1.259, 8.891, -4.414], [0.002, 9.786, -4.403], [1.255, 5.343, -4.411], [-1.256, 8.898, -4.403], [-0.0, 2.68, -4.403], [2.524, 2.677, -4.385], [1.261, 1.785, -4.385], [-2.518, 7.121, -3.147], [1.259, 8.011, -3.147], [2.518, 3.561, -3.147], [-3.777, 8.011, -3.147], [0.0, 3.561, -3.147], [3.777, 4.451, -3.147], [0.0, 7.121, -3.147], [-1.259, 4.451, -3.147], [0.0, 0.0, -3.147], [-1.259, 8.011, -3.147], [-2.518, 3.561, -3.147], [1.259, 4.451, -3.147], [-1.259, 8.902, -1.888], [-2.518, 6.231, -1.888], [3.777, 5.341, -1.888], [2.518, 2.67, -1.888], [1.259, 5.341, -1.888], [0.0, 2.67, -1.888], [-3.777, 5.341, -1.888], [0.0, 6.231, -1.888], [1.259, 1.78, -1.888], [0.0, 9.792, -1.888], [-1.259, 5.341, -1.888], [2.518, 6.231, -1.888], [0.0, 0.0, -0.629], [-1.259, 8.011, -0.629], [0.0, 3.561, -0.629], [3.777, 4.451, -0.629], [-2.518, 3.561, -0.629], [1.259, 4.451, -0.629], [-2.518, 7.121, -0.629], [1.259, 8.011, -0.629], [2.518, 3.561, -0.629], [1.259, 0.89, -0.629], [0.0, 7.121, -0.629], [-1.259, 4.451, -0.629], [1.259, 1.78, 0.629], [0.0, 9.792, 0.629], [1.259, 5.341, 0.629], [0.0, 2.67, 0.629], [-1.259, 5.341, 0.629], [2.518, 6.231, 0.629], [-1.259, 8.902, 0.629], [-2.518, 6.231, 0.629], [-1.259, 1.78, 0.629], [2.518, 2.67, 0.629], [-3.777, 5.341, 0.629], [0.0, 6.231, 0.629], [2.518, 3.561, 1.888], [1.259, 0.89, 1.888], [-2.518, 3.561, 1.888], [1.259, 4.451, 1.888], [0.0, 7.121, 1.888], [-1.259, 4.451, 1.888], [0.0, 0.0, 1.888], [-1.259, 8.011, 1.888], [0.0, 3.561, 1.888], [3.777, 4.451, 1.888], [-2.518, 7.121, 1.888], [1.259, 8.011, 1.888], [-1.259, 1.78, 3.147], [2.518, 2.67, 3.147], [-1.259, 5.341, 3.147], [2.518, 6.231, 3.147], [-3.777, 5.341, 3.147], [0.0, 6.231, 3.147], [1.259, 1.78, 3.147], [0.0, 9.792, 3.147], [1.259, 5.341, 3.147], [0.0, 2.67, 3.147], [-1.259, 8.902, 3.147], [-2.518, 6.231, 3.147], [-1.262, 4.453, 4.386], [0.003, 3.563, 4.38], [-2.524, 3.567, 4.398], [-0.0, 7.142, 4.395], [3.784, 4.44, 4.401], [1.258, 4.45, 4.406], [-2.52, 7.123, 4.411], [-1.265, 8.022, 4.416], [-3.768, 8.013, 4.411], [-5.024, 7.116, 4.415], [1.261, 8.025, 4.44], [2.517, 3.561, 4.436], [-1.25, 1.79, 5.611], [-1.265, 5.35, 5.62], [-0.006, 6.233, 5.614], [-0.0, 2.672, 5.611], [2.531, 6.22, 5.632], [1.246, 5.358, 5.648], [-2.522, 6.24, 5.685], [1.26, 1.772, 5.676], [-1.255, 8.914, 5.698], [-0.012, 9.784, 5.703], [1.261, 8.904, 5.764], [2.518, 2.677, 5.752], [-1.285, 4.464, 6.838], [0.016, 3.555, 6.837], [3.783, 4.535, 6.863], [-0.004, 7.062, 6.876], [-2.442, 3.504, 6.889], [-1.2, 8.025, 6.926], [1.179, 4.498, 6.913], [-2.483, 7.16, 6.941], [4.971, 3.543, 6.956], [-3.798, 7.978, 6.953], [1.296, 7.838, 7.082], [2.499, 3.748, 7.095], [-0.131, 6.134, 7.999], [0.131, 2.615, 7.984], [-1.361, 5.401, 8.013], [-1.146, 1.892, 8.043], [1.141, 1.72, 8.054], [2.888, 6.355, 8.119], [-2.359, 6.405, 8.146], [0.85, 5.22, 8.134], [-1.123, 8.734, 8.196], [-0.341, 9.938, 8.228], [1.352, 8.067, 8.499], [2.512, 3.566, 8.527], [1.412, 2.7, 9.726], [0.502, 9.133, 9.781], [3.78, 4.303, 9.776], [2.168, 6.955, 9.816], [-1.913, 7.532, 9.839], [-0.208, 5.139, 9.846], [-4.085, 7.71, 10.63], [-0.733, 2.99, 10.645], [-2.359, 5.404, 10.697], [0.096, 7.149, 10.729], [1.806, 4.802, 10.712], [-1.565, 9.489, 10.751], [0.109, 1.791, 11.536], [-1.551, 4.189, 11.567], [-3.24, 6.559, 11.571], [2.621, 3.582, 11.616], [-0.713, 8.336, 11.658], [0.972, 5.985, 11.631], [0.536, 3.882, 12.247], [3.079, 5.668, 12.259], [-2.846, 8.626, 12.256], [-0.303, 10.424, 12.27], [1.389, 8.055, 12.297], [-1.145, 6.264, 12.296], [-3.242, 6.553, 13.952], [-0.726, 8.334, 13.967], [0.111, 1.801, 13.943], [2.632, 3.583, 13.954], [-1.567, 4.175, 13.944], [0.952, 5.96, 13.953], [1.374, 8.036, 14.592], [-1.146, 6.255, 14.596], [-0.306, 10.411, 14.587], [-2.825, 8.63, 14.581], [3.051, 5.661, 14.583], [0.532, 3.88, 14.578], [0.535, 9.226, 15.53], [-1.989, 7.443, 15.533], [3.892, 4.476, 15.529], [1.37, 2.694, 15.523], [2.212, 6.848, 15.529], [-0.306, 5.066, 15.529], [-2.409, 5.361, 16.384], [0.114, 7.15, 16.379], [-4.082, 7.74, 16.388], [-1.569, 9.518, 16.389], [-0.725, 2.992, 16.382], [1.795, 4.767, 16.381], [0.531, 9.221, 17.253], [-1.986, 7.44, 17.256], [3.891, 4.476, 17.252], [1.372, 2.694, 17.249], [2.209, 6.848, 17.253], [-0.31, 5.066, 17.252], [1.371, 8.036, 18.123], [-1.145, 6.255, 18.124], [-0.31, 10.407, 18.122], [-2.826, 8.627, 18.124], [3.048, 5.661, 18.121], [0.533, 3.882, 18.118], [-0.731, 8.332, 18.987], [-3.247, 6.552, 18.996], [2.628, 3.584, 18.983], [0.113, 1.804, 18.983], [0.947, 5.958, 18.991], [-1.57, 4.178, 18.995], [1.37, 8.035, 19.847], [-1.149, 6.255, 19.848], [-0.308, 10.406, 19.845], [-2.824, 8.626, 19.848], [3.047, 5.659, 19.842], [0.53, 3.878, 19.839], [0.53, 9.218, 20.794], [-1.986, 7.441, 20.796], [3.888, 4.472, 20.784], [1.371, 2.692, 20.785], [2.209, 6.846, 20.786], [-0.309, 5.066, 20.784], [0.112, 7.143, 21.431], [-2.406, 5.364, 21.43], [-1.565, 9.519, 21.426], [-4.086, 7.735, 21.423], [1.786, 4.769, 21.415], [-0.729, 2.992, 21.412]]}}], "notes_on_the_results": {"notes": ["the search could add or remove atoms at the chemical potentials given, as if from a reservoir, and the interface energy includes what that gained; had the two crystals been their only source, with pure elements left over, the same cells would give 7.39 J/m², or less if those elements reacted in turn"]}, "run_times": ["structure search with the learned potential PET-MAD, 3 runs (250 to 288 atoms): 1,609 to 1,754 s each on 16 vCPUs (Intel Xeon).", "r²SCAN relaxation in our DFT code (288 atoms): 508 s on 16 vCPUs (AMD EPYC).", "r²SCAN single point in our DFT code (288 atoms): 1,389 s on 16 vCPUs (AMD EPYC)."]}